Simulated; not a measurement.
{"formula": "Sc3PdAu2", "space_group": "P4/mmm", "property": "optical response and colour of a metal", "method": {"name": "r²SCAN", "program": "dft", "known_error": "In our tests on 21 metals, its reflectance near 633 nm missed the measured one by 4 percentage points in the median, but by 19 to 28 in copper, TiN and AuAl₂, and in an earlier test by 38 in VN."}, "notes": ["The spectrum is that of independent particles, without local fields or spin–orbit coupling. The free electrons' damping isn't calculated, but taken as 0.1 eV. The transitions between bands are smeared by 0.1 eV, and their lifetimes, which would smooth peaks and dips, are left out.", "A reflectance is a flat surface's at normal incidence, and the colour is that of its mirror reflection in daylight. They and ε are means over polarisations. The film is free-standing and has that mean ε, and the sunlight is AM1.5G. The sphere is far smaller than the wavelength, and a value for a range is a mean over photon energy. The dip is the lowest clear local minimum from 390 to 750 nm, and its place is only rough.", "r²SCAN puts the filled d bands of Au too high, so any transitions from them begin too low, in a true metal by some tenths of an eV.", "The lowest plasmon is taken as the first energy at which ε₁ rises through zero with an ε₂ under 2, or under 5 if that zero is sharp. The strongest peak of energy loss can lie far higher. Over 8 eV ε₁ often grazes zero, so the plasmon can be many eV wide, and another zero could have counted. Its energy hasn't been tested against measurement."], "values": {"unscreened_plasma_energy_of_free_electrons_eV": 5.47, "least_unscreened_plasma_energy_over_polarisations_eV": 4.63, "polarisation_of_plasmon_and_onset": "across c", "lowest_plasmon_eV": 11.76, "interband_onset_eV": null, "reflectance_percent": {"450 nm": 23, "550 nm": 32, "633 nm": 54, "650 nm": 57}, "permittivity_at_633_nm": {"ε1": -4.0, "ε2": 5.1}, "dip_in_reflectance": {"wavelength_nm": 490, "reflectance_percent": 22}, "interband_ε2": {"0.5 eV": 63, "0.75 eV": 25, "1 eV": 11, "1.25 eV": 5.5, "1.5 eV": 5.0, "2 eV": 4.5, "3 eV": 6.5, "5 eV": 10}, "plasmonic_quality_−ε1/ε2_at_633_nm": 0.78, "colour_CIELAB": {"L*": 66, "a*": 17, "b*": 17, "C*": 24}, "sunlight_absorbed_by_an_opaque_piece_percent": 38, "daylight_through_a_10_nm_film_percent": 63, "width_of_hyperbolic_range_eV": 0.0, "absorption_of_a_small_sphere_in_water_um2_per_um3": {"400 to 700 nm": 29, "700 to 1350 nm": 7.6}, "mean_interband_ε2_from_800_to_2500_nm": 17}, "structure": {"cell": {"a": 3.36, "c": 10.033}, "sites": [["Sc", "1a", 0, 0, 0], ["Sc", "2g", 0, 0, 0.3398], ["Pd", "1d", 0.5, 0.5, 0.5], ["Au", "2h", 0.5, 0.5, 0.1722]], "relaxed_in": "r²SCAN", "starting_structure": "a calculated one from the Alexandria database"}, "ground_state": {"method": "r²SCAN", "program": "dft", "energy_above_hull_meV_per_atom": 6, "magnetic_order": "none"}, "notes_on_the_results": {"notes": ["The free electrons' plasma energy is 5.47 eV (5.8 across c and 4.6 along c). The plasmon is given for light polarised across c, where the crystal conducts best. That polarisation's ε₁ first rises through zero at 2.30 eV, but with an ε₂ of 4.3 that is too damped to count as a plasmon. With such a loss a zero counts only if its width is under a fifth of its energy, and this one's width is 0.91 eV. The lowest zero that is sharp, or has little loss, is the plasmon at 11.76 eV.", "Up to 8 eV, the mean ε₂ of the transitions between bands has a local peak of 12 at 5.7 eV. For light polarised across c, the ε₂ of the transitions between bands is already over 1 at 0.3 eV, the lowest energy that is looked at, so no onset is given. A clear window, in which it stays under 1 just above the plasmon, is looked for only where the plasmon lies under 5 eV.", "At 633 nm, depending on the polarisation, it reflects 52% across c and 57% along c, a contrast of 5 points.", "Between 0.5 and 5 eV, a small sphere of it in water absorbs with its most prominent peak at 2.08 eV, where its cross-section for each volume is 46 μm² per μm³ and ε is −2.8 + 4.5i for the polarisation that absorbs most. The sphere's plasmon needs ε₁ near −3.5 and a small ε₂.", "From 5.67 eV to 5.99 eV, ε₁ is negative for one polarisation and positive for another. But to count as hyperbolic it has to be larger in size than ε₂ in both, and no such range is 0.05 eV wide. Within that stretch it comes nearest at 5.88 eV, where ε is −3.6 + 11i across c and 0.25 + 9.8i along c."]}, "run_times": {"this_property": ["r²SCAN single point with independent-particle optics (6 atoms, 486 k-points, 54 empty bands, k·p interpolation between the k-points): 10 min on 4 vCPUs (AMD EPYC)."]}}